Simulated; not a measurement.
{"formula": "Cu2HfTe3", "space_group": "P2_1/m", "property": "electric field gradients and quadrupole couplings", "method": {"name": "r²SCAN+rVV10", "program": "dft", "known_error": "In our tests on 74 crystals, 83 quadrupole couplings of various elements lay typically 10% from the measured ones, and within 25% four times in five, though small ones can be far off."}, "notes": ["The gradients are for atoms at rest. Vzz is the tensor's principal value of largest size. A coupling is the size of eQVzz/h, for the isotope's tabulated quadrupole moment Q (Stone, IAEA, INDC(NDS)-0833, 2021). A site's number counts its element's sites in the structure's order.", "Spin–orbit coupling is left out, which can move the gradients at and beside Hf and Te. In our tests it moved some heavy elements' by next to nothing, and Bi's in Bi₂Se₃ by over half.", "The remaining notes are on the crystal's structure and ground state.", "r²SCAN+rVV10 puts Cu's and Ag's filled d levels too high, so such a compound's gap is typically 0.6 to 1.1 eV too narrow, and can close."], "caution": "Some of these results are doubtful; see the notes after them.", "structure": {"cell": {"a": 7.625, "b": 3.962, "c": 10.569, "beta": 105.32}, "sites": [["Cu", "2e", 0.0422, 0.25, 0.4316], ["Cu", "2e", 0.5823, 0.25, 0.0865], ["Hf", "2e", 0.2322, 0.25, 0.7061], ["Te", "2e", 0.5893, 0.25, 0.8372], ["Te", "2e", 0.7238, 0.25, 0.4936], ["Te", "2e", 0.9391, 0.25, 0.1727]], "relaxed_in": "r²SCAN+rVV10", "starting_structure": "a calculated one from the Alexandria database"}, "values": {"sites": {"Cu1": {"Vzz_1e21_V_per_m2": -0.66, "asymmetry": 0.08, "Vzz_axis": "along its bonds to Hf and Te", "isotope": "63Cu", "quadrupole_coupling_size_MHz": 3.52, "highest_NQR_line_MHz": 1.76}, "Cu2": {"Vzz_1e21_V_per_m2": 2.91, "asymmetry": 0.56, "Vzz_axis": "at 73° to its shortest bond (to Te)", "isotope": "63Cu", "quadrupole_coupling_size_MHz": 15.5, "highest_NQR_line_MHz": 8.13}, "Hf": {"Vzz_1e21_V_per_m2": -3.98, "asymmetry": 0.42, "isotope": "177Hf", "quadrupole_coupling_size_MHz": 325, "highest_NQR_line_MHz": 68.3}, "Te1": {"Vzz_1e21_V_per_m2": -18.7, "asymmetry": 0.44}, "Te2": {"Vzz_1e21_V_per_m2": -25.2, "asymmetry": 0.81}, "Te3": {"Vzz_1e21_V_per_m2": 21.4, "asymmetry": 0.34}}}, "ground_state": {"method": "r²SCAN+rVV10", "program": "dft", "energy_above_hull_meV_per_atom": 19, "magnetic_order": "none"}, "notes_on_the_results": {"notes": ["By Löwdin's projections, Cu1's d orbitals hold 9.75 electrons, and dxy + dx²−y² − (dxz + dyz)/2 − dz² is +0.02, with z along the axis of Vzz; Cu2's d orbitals hold 9.77 electrons, and dxy + dx²−y² − (dxz + dyz)/2 − dz² is +0.03, with z along the axis of Vzz. These counts move charge from anions to cations, so they compare only between sites with like neighbours, and to about 0.03 electron. A positive imbalance makes Vzz more positive, but uneven p orbitals, which aren't counted, often outweigh it.", "Where the asymmetry is near 1, Vzz's sign and axis say little.", "The remaining notes are on the crystal's structure and ground state.", "The crystal lies 19 meV per atom above another structure of this formula, a measured one (COD 1540222) in space group C2/m."]}, "run_times": {"this_property": ["r²SCAN+rVV10 single point with electric field gradients, 2 runs (12 atoms): 42 s (320 k-points) and 43 s (630 k-points) on 16 vCPUs (Intel Xeon).", "r²SCAN+rVV10 single point (12 atoms, 320 k-points): 20 s on 16 vCPUs (AMD EPYC).", "Together these used 28 vCPU-minutes."]}}